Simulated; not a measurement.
{"formula": "SrPdGa3", "space_group": "Cmcm", "property": "Seebeck coefficient against doping and temperature", "of": {"carriers": "electrons"}, "method": {"name": "Boltzmann equation at a constant relaxation time, on HSE06's bands with spin–orbit coupling, as our own script fitted them to its levels and r²SCAN's", "program": "The DFT code and BoltzTraP2 26.3.1", "known_error": "In our tests on five undoped semimetals at 300 K, it had the wrong sign in two, and missed the measured coefficients by 8 to 79 μV/K, while it gave another, Fe₂VAl, a false gap of about 1 eV. In later tests with the DFT code on ScAs and WSi₂, whose bands overlap by over 1 eV, it had the right signs, and missed their small coefficients by up to 7 μV/K. Our only test on a doped crystal whose bands overlap by over 0.1 eV in r²SCAN was Cu₃SbSe₄, which is really a semiconductor, and there it missed measured coefficients by up to 370 μV/K."}, "notes": ["Each mass is that of one parabolic band with as many electrons and the same conductivity or Seebeck coefficient. Those are of the electrons alone, and count the undoped crystal's own among them.", "The values without an axis are for grains of all orientations side by side.", "While one sign of carrier conducts, the coefficient depends on how the relaxation time changes with energy, and not on its length. The second set of values has scattering in proportion to the density of states, which in doped crystals missed measurements by more, nearly always falling short, and sometimes had the wrong sign. Among undoped semimetals it had the measured sign in CoSi, NbP, NbAs, TaAs and ScAs, but on r²SCAN's bands not in Fe₂VAl.", "Doping only moves the Fermi level in the static crystal's bands, which is crude at 10²¹ per cm³. Phonon drag and polarons are left out, and whether the crystal can be so doped or so heated isn't calculated."], "caution": "Some of these results are doubtful; see the notes after them.", "values": {"seebeck_coefficient_microvolt_per_K": null}, "structure": {"cell": {"a": 6.431, "b": 10.451, "c": 5.991}, "sites": [["Sr", "4c", 0, 0.2351, 0.25], ["Pd", "4c", 0, 0.9011, 0.25], ["Ga", "4c", 0, 0.6599, 0.25], ["Ga", "8e", 0.2804, 0, 0]], "relaxed_in": "r²SCAN", "starting_structure": "a calculated one from the Materials Project"}, "ground_state": {"method": "r²SCAN", "program": "dft", "energy_above_hull_meV_per_atom": 0, "magnetic_order": "none"}, "notes_on_the_results": {"notes": ["The interpolation misses further points by about 24 meV, which is more than our check allows. So the figures are only a guide, and aren't counted as this crystal's values.", "The bands are r²SCAN's, corrected by a fit to HSE06's own levels at 50 k-points. Near the edges the fit misses a point that is left out of it by about 14 meV, on average.", "The bands have an overlap of 2.14 eV, against an overlap of 1.92 eV in r²SCAN with spin–orbit coupling. A narrow gap or an overlap can change much with the method, and these results with it. HSE06 was made self-consistent on a thin k-mesh, which can widen a narrow gap by about 0.05 eV.", "Within 0.3 eV of their bottom, the conduction bands have minima at the zone-boundary point k = (0, 0, 0.5) (one valley) and at a point near k = (0.08, 0.11, 0) (4 valleys, 0.01 eV higher). Here k is in the reciprocal axes of the conventional cell. Valleys with a barrier of under 15 meV between them count as one.", "BoltzTraP2 interpolated the bands from 787 k-points that symmetry leaves distinct, and misses further points in and around the overlap by about 24 meV.", "If the real crystal has a gap, even HSE06 may leave it too narrow or closed, since the structure was relaxed without one, which can move the bonds that set it.", "The undoped crystal's own electrons and holes change the coefficient by 10 μV/K or more up to 10²¹ per cm³ at 300 K, up to 10²¹ at 600 K and up to 10²¹ at 900 K, and the second set's often at heavier doping and lower temperature too. Those values hang on the overlap, and on giving electrons and holes the same relaxation time.", "The undoped values hang on the overlap, and the coefficient above all on the assumption that electrons and holes have the same relaxation time.", "The highest power factor is sought among the dopings of 10¹⁷ to 10²¹ per cm³ that give the coefficient the carriers' own sign, and leave the Fermi level within 0.5 eV of the overlap. At 300 K it is still rising at one of those limits. At 300, 600 and 900 K its coefficient is under 100 μV/K in size, so the carriers' own conduction of heat would leave a poor thermoelectric."]}, "run_times": {"this_property": ["r²SCAN+SOC single point with band energies, 13 runs (10 atoms, 256 k-points): from 19 s (bands at 8 k-points) to 96 s (bands at 85 k-points) on 16 vCPUs (AMD EPYC), summing to 9.6 min.", "Gaussian-process model of a hybrid's correction to the bands, 4 runs: 1 to 2 s each on 4 vCPUs (Intel Xeon), summing to 5 s.", "HSE06+SOC single point with band energies, 3 runs (10 atoms, 3×3×3 k-mesh, light settings): from 7.5 min (bands at 12 k-points) to 10 min (bands at 18 k-points) on 16 vCPUs (AMD EPYC), summing to 26 min.", "BoltzTraP2, band interpolation and Boltzmann transport (10 atoms, 10 bands, 787 irreducible k-points): 18 s on 4 vCPUs (Intel Xeon).", "BoltzTraP2, band interpolation and search for valleys (10 atoms, 10 bands, 787 irreducible k-points): 16 s on 4 vCPUs (Intel Xeon).", "Together these used 9.6 vCPU-hours."]}}